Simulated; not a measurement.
{"formula": "Cu8Ga2Si", "space_group": "C2/m", "property": "plasma frequency and Fermi velocity", "method": {"name": "r²SCAN", "program": "The DFT code and BoltzTraP2 26.3.1", "known_error": "In our tests on 28 metals, its plasma frequencies missed the measured ones by 13% in the median and were mostly too high, most of all in the magnets Fe and FeSn, at 1.7 and 2.6 times the measured."}, "notes": ["BoltzTraP2 interpolated the bands from 9548 irreducible k-points. The sums over the Fermi surface are at 300 K, without spin–orbit coupling. The plasma frequency is Drude's, unscreened. All electrons are taken to have one mean free path λ, which isn't calculated. Correlations that make electrons heavier are left out."], "structure": {"cell": {"a": 13.006, "b": 3.686, "c": 5.766, "beta": 106.36}, "sites": [["Cu", "4i", 0.0892, 0, 0.4429], ["Cu", "4i", 0.1769, 0, 0.9129], ["Cu", "4i", 0.3624, 0, 0.8173], ["Cu", "4i", 0.4582, 0, 0.2686], ["Ga", "4i", 0.2806, 0, 0.3536], ["Si", "2a", 0, 0, 0]], "relaxed_in": "r²SCAN", "starting_structure": "a calculated one from the Alexandria database"}, "values": {"plasma_frequency_eV": 7.44, "rms_fermi_velocity_1e5_m_per_s": 9.95, "resistivity_times_mean_free_path_1e-16_ohm_m2": 9.18, "lowest_plasma_frequency_eV": 7.13, "highest_plasma_frequency_eV": 7.67, "resistivity_times_mean_free_path_along_best_axis_1e-16_ohm_m2": 8.92, "resistivity_times_mean_free_path_along_worst_axis_1e-16_ohm_m2": 9.68}, "ground_state": {"method": "r²SCAN", "program": "dft", "energy_above_hull_meV_per_atom": 33, "magnetic_order": "none"}, "notes_on_the_results": {"notes": ["The plasma frequency is 7.67 eV at 22° from the normal to the ab plane, 7.51 along b and 7.13 along [10−1], with a root mean square of 7.44. On their own k-mesh, these sums have 0.26 states per eV and atom at the Fermi level.", "The resistivity times λ is 8.92 × 10⁻¹⁶ Ω m² at 25° from the normal to the ab plane, 8.98 along b and 9.68 at 5° from [10−1], with a harmonic mean of 9.18."]}, "run_times": {"this_property": ["r²SCAN single point with band energies, 23 runs (11 atoms, 384 k-points): from 15 s (bands at 168 k-points) to 72 s (bands at 868 k-points) on 16 vCPUs, summing to 10 min.", "BoltzTraP2, band interpolation and Boltzmann transport, 4 runs (11 atoms): from 15 s (6 bands, 473 irreducible k-points) to 74 s (6 bands, 3,128 irreducible k-points) on 4 vCPUs (AMD EPYC), summing to 2.1 min.", "BoltzTraP2, band interpolation and Boltzmann transport (11 atoms, 6 bands, 9,548 irreducible k-points): 3.7 min on 32 vCPUs (AMD EPYC).", "Together these used 4.8 vCPU-hours."]}}